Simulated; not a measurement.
{"formula": "Ti6CoN", "space_group": "P-1", "property": "orbital make-up of the electronic states", "method": {"name": "r²SCAN, with Löwdin's projections of the states", "program": "our DFT code", "known_error": "In our tests on 61 crystals, our DFT code and VASP agreed within 0.05 eV on a centre and 1 point on a share nine times in ten, but another choice of orbitals often changes a share by 10 to 60% of itself, and typically moves a centre by 0.1 eV, or by 0.3 for an early metal's d and 0.7 for a metal's p."}, "notes": ["Our DFT code projects the states on free atoms' orbitals, made orthogonal by Löwdin's method, and our own script averages over energy, so counts and shares are approximate.", "A shell's centre is the mean energy of the middle 80% of its filled states, over all its element's atoms, and its marks are the means around their 10% and 90% points. Its count includes its share of the bonds, so a formally empty shell has one too.", "What a shell has below the lowest energy that is counted, as in the 2s bands of N, O and F, is left out, so its count can be short.", "Energies are from the Fermi level, and states are counted down to −12 eV. A shell may have gaps between its marks, so its centre is a mean and needn't be a level. Weight in a distant band can pull a mark far out, and the centre too.", "Densities of states are of both spins, and are converged to about 5%, except beside narrow peaks and in dips. Those at the Fermi level are averaged over about 0.1 eV, so beside a steep edge they take in its tail.", "The rest of the states lies in shells that aren't named, such as most elements' outer s, or in no orbital, as between the atoms. Most metals' empty p shells aren't projected on, so their neighbours' counts and shares take in part of that weight.", "The remaining notes are on the crystal's structure and ground state.", "r²SCAN can give a metal moments that are too large, or that the real one lacks, and can choose the wrong order."], "caution": "The crystal's structure or ground state is in some doubt; see the notes after the results.", "structure": {"cell": {"a": 4.636, "b": 5.186, "c": 5.309, "alpha": 97.49, "beta": 112.77, "gamma": 91.12}, "sites": [["Ti", "2i", 0.1066, 0.632, 0.2395], ["Ti", "2i", 0.2578, 0.174, 0.5212], ["Ti", "2i", 0.4376, 0.7142, 0.8411], ["Co", "1a", 0, 0, 0], ["N", "1h", 0.5, 0.5, 0.5]], "relaxed_in": "r²SCAN", "starting_structure": "a calculated one from the Alexandria database"}, "values": {"filled_shells": {"Ti 3d": {"electrons_per_atom": 2.9, "centre_eV": -1.53, "lower_mark_eV": -4.2, "upper_mark_eV": -0.4}, "Co 3d": {"electrons_per_atom": 7.8, "centre_eV": -2.42, "lower_mark_eV": -3.4, "upper_mark_eV": -1.2}, "N 2p": {"electrons_per_atom": 4.2, "centre_eV": -5.35, "lower_mark_eV": -6.0, "upper_mark_eV": -3.1}}, "states_at_the_fermi_level_per_eV_per_atom": 0.67, "mean_states_per_eV_per_atom_in_ranges_from_the_fermi_level": {"−1.5 to 0 eV": 1.03, "−0.3 to 0 eV": 0.7, "0 to 0.3 eV": 0.88, "0 to 1.5 eV": 1.12}, "shares_at_the_fermi_level_percent": {"Ti 3d": 84, "Co 3d": 5, "N 2p": 1, "the rest": 10}, "states_at_the_fermi_level_per_eV_per_atom_of_its_element": {"Ti 3d": 0.74, "Co 3d": 0.29, "N 2p": 0.037}}, "ground_state": {"method": "r²SCAN", "program": "our DFT code", "energy_above_hull_meV_per_atom": 87, "magnetic_order": "antiferromagnetic", "kind_of_order_is_decided_in_this_method": false}, "notes_on_the_results": {"notes": ["Within 1.5 eV of the Fermi level the density of states, per eV and atom and averaged over about 0.1 eV, is highest (1.50) at +1.20 eV. Within 1.5 eV of the Fermi level it is lowest (0.64) at −0.05 eV.", "The remaining notes are on the crystal's structure and ground state.", "The magnetic order is undecided, since the lowest states are too close to rank with confidence."]}, "run_times": {"this_property": ["Our DFT code, r²SCAN single point with density of states (16 atoms, 245 k-points, 1,248-point k-mesh for the density of states, spin-polarised): 12 min on 16 vCPUs (AMD EPYC)."]}}